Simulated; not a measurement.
{"formula": "CdZnSe2", "space_group": "Pmn2_1", "property": "phonon spectrum", "method": {"name": "harmonic phonons by finite displacements in r²SCAN+rVV10", "program": "The DFT code for the forces and phonopy 4.13 for the interpolation, with our own scripts for the force constants and sums", "known_error": "In our tests of r²SCAN on insulators without moments, the highest optical frequency at Γ, without any longitudinal shift, was typically 1.3% from the measured one (91 crystals) and the entropy at 298 K 1.2% (62), with nine in ten within about 6 and 4%, but one soft polar mode was 30% too low."}, "notes": ["The force constants are from frozen waves at 12 distinct wavevectors, on a superlattice that is at least 13 Å across.", "The LO–TO splitting is from Born charges and ε∞ found by perturbation theory with r²SCAN.", "The optical frequencies at Γ are without the shift of the longitudinal modes.", "The sums over the modes are given whether or not the crystal survives to each temperature, and leave out anharmonicity and thermal expansion.", "An instability between the calculated wavevectors could be missed, as could a weak one to a uniform strain.", "The Debye temperature is that of a Debye spectrum with the same mean frequency, and can lie far from the usual one, which rests on the sound waves.", "The dispersion's lines are in the reciprocal axes of the conventional cell, and run from Γ up to the wave that doubles the primitive cell. A point with * is interpolated, which is least sure for the lowest branches, and can make a real mode imaginary. At ζ = 0 the longitudinal modes have their shift for that direction.", "Wavevectors q are in the reciprocal axes of the conventional cell.", "The remaining notes are on the crystal's structure and ground state.", "The gap in r²SCAN+rVV10 is typically 20 to 30% too narrow, by our tests."], "values": {"has_imaginary_modes": false, "highest_frequency_cm-1": 237, "optical_frequencies_at_gamma_cm-1": [33, 40, 40, 60, 64, 67, 136, 143, 163, 178, 178, 181, 182, 182, 190, 193, 194, 201, 202, 216, 217], "highest_longitudinal_frequency_at_gamma_cm-1": 237, "frequencies_at_zone_boundary_cm-1": {"q = (0, 1/2, 0)": [29, 36, 36, 39, 41, 63, 70, 74, 86, 92, 135, 156, 177, 177, 180, 184, 191, 193, 194, 194, 205, 210, 225, 234], "q = (0, 0, 1/2)": [30, 30, 34, 34, 49, 49, 54, 54, 102, 102, 156, 156, 180, 180, 182, 182, 192, 192, 192, 192, 209, 209, 224, 224], "q = (1/2, 0, 1/2)": [36, 36, 57, 57, 68, 68, 72, 72, 138, 138, 152, 152, 180, 180, 190, 190, 192, 192, 201, 201, 205, 205, 213, 213], "q = (0, 1/2, 1/2)": [37, 37, 47, 47, 56, 56, 65, 65, 115, 115, 124, 124, 180, 180, 183, 183, 191, 191, 201, 201, 211, 211, 225, 225], "q = (1/2, 1/2, 1/2)": [37, 37, 44, 44, 56, 56, 64, 64, 145, 145, 161, 161, 183, 183, 190, 190, 194, 194, 196, 196, 202, 202, 212, 212], "q = (1/2, 1/2, 0)": [38, 38, 50, 50, 56, 56, 81, 81, 130, 130, 158, 158, 177, 177, 186, 186, 194, 194, 200, 200, 204, 204, 215, 215], "q = (1/2, 0, 0)": [51, 51, 58, 58, 70, 70, 82, 82, 121, 121, 153, 153, 170, 170, 185, 185, 196, 196, 205, 205, 209, 209, 213, 213]}, "dispersion_cm-1": {"(ζ, 0, 0)": {"ζ = 0": [0, 0, 0, 33, 40, 40, 60, 64, 67, 136, 143, 163, 178, 181, 182, 182, 185, 190, 193, 201, 202, 216, 217, 227], "ζ = 1/8*": [17, 18, 37, 44, 44, 53, 66, 67, 70, 135, 140, 158, 178, 178, 179, 187, 189, 191, 196, 200, 203, 215, 216, 225], "ζ = 1/4": [32, 36, 51, 56, 61, 68, 68, 81, 83, 135, 137, 151, 175, 176, 180, 188, 189, 198, 199, 200, 208, 214, 214, 221], "ζ = 3/8*": [43, 51, 56, 58, 68, 70, 76, 85, 104, 132, 144, 151, 172, 179, 182, 183, 189, 200, 203, 204, 209, 213, 214, 214], "ζ = 1/2": [51, 51, 58, 58, 70, 70, 82, 82, 121, 121, 153, 153, 170, 170, 185, 185, 196, 196, 205, 205, 209, 209, 213, 213]}, "(0, ζ, 0)": {"ζ = 0": [0, 0, 0, 33, 40, 40, 60, 64, 67, 136, 143, 164, 178, 178, 181, 182, 182, 193, 194, 200, 201, 209, 217, 237], "ζ = 1/8*": [9, 10, 24, 34, 39, 45, 60, 62, 69, 131, 143, 164, 177, 178, 178, 182, 186, 193, 194, 198, 203, 209, 218, 237], "ζ = 1/4*": [19, 19, 36, 39, 45, 53, 61, 61, 71, 120, 140, 162, 176, 177, 178, 183, 190, 192, 194, 196, 204, 209, 220, 236], "ζ = 3/8*": [26, 29, 38, 38, 46, 63, 65, 70, 73, 106, 137, 158, 177, 177, 179, 184, 191, 193, 193, 195, 205, 210, 224, 235], "ζ = 1/2": [29, 36, 36, 39, 41, 63, 70, 74, 86, 92, 135, 156, 177, 177, 180, 184, 191, 193, 194, 194, 205, 210, 225, 234]}, "(0, 0, ζ)": {"ζ = 0": [0, 0, 0, 33, 40, 40, 60, 64, 67, 136, 143, 163, 178, 181, 182, 182, 190, 192, 193, 194, 202, 212, 216, 235], "ζ = 1/8*": [10, 11, 26, 33, 40, 41, 60, 63, 64, 139, 141, 161, 178, 181, 182, 182, 190, 192, 193, 194, 204, 211, 215, 234], "ζ = 1/4*": [19, 20, 33, 38, 45, 47, 58, 59, 64, 134, 145, 159, 178, 181, 181, 183, 190, 192, 193, 193, 208, 210, 216, 232], "ζ = 3/8*": [26, 29, 32, 36, 50, 50, 52, 57, 81, 120, 151, 158, 179, 181, 181, 183, 191, 192, 192, 193, 209, 210, 219, 229], "ζ = 1/2": [30, 30, 34, 34, 49, 49, 54, 54, 102, 102, 156, 156, 180, 180, 182, 182, 192, 192, 192, 192, 209, 209, 224, 224]}}, "density_of_states": {"bin_width_cm-1": 20, "percent_of_modes": [0, 6, 15, 12, 2, 2, 5, 7, 6, 24, 17, 3]}, "mean_frequency_cm-1": 138, "mean_frequency_by_element_cm-1": {"Cd": 103, "Zn": 141, "Se": 155}, "debye_temperature_of_the_mean_frequency_K": 265, "widest_gap_cm-1": 0, "zero_point_energy_meV_per_atom": 25.7, "vibrational_free_energy_meV_per_atom": {"50 K": 24, "100 K": 18, "200 K": -6, "298 K": -42, "600 K": -196, "1000 K": -459}, "vibrational_entropy_J_per_K_mol_atoms": {"50 K": 6.7, "100 K": 16.2, "200 K": 30.4, "298 K": 39.7, "600 K": 56.7, "1000 K": 69.4}, "isochoric_heat_capacity_J_per_K_mol_atoms": {"50 K": 9.7, "100 K": 17.6, "200 K": 22.6, "298 K": 23.9, "600 K": 24.7, "1000 K": 24.8}, "isochoric_specific_heat_at_298_K_J_per_g_K": 0.284, "mean_on_site_force_constant_N_per_m": {"Cd": 96, "Zn": 92, "Se": 129}, "rms_displacement_along_one_axis_at_298_K_Å": {"Cd": 0.14, "Zn": 0.122, "Se": 0.114}, "rms_displacement_along_one_axis_at_0_K_Å": {"Cd": 0.047, "Zn": 0.05, "Se": 0.044}, "rms_displacement_by_axis_at_298_K_Å": {"Cd": {"a": 0.141, "b": 0.131, "c": 0.146}, "Zn": {"a": 0.122, "b": 0.124, "c": 0.121}, "Se": {"a": 0.115, "b": 0.111, "c": 0.116}}}, "structure": {"cell": {"a": 4.119, "b": 7.26, "c": 6.751}, "sites": [["Cd", "2a", 0, 0.0935, 0], ["Zn", "2a", 0, 0.4228, 0.4973], ["Se", "2a", 0, 0.1042, 0.6106], ["Se", "2a", 0, 0.4351, 0.1325]], "relaxed_in": "r²SCAN+rVV10", "starting_structure": "a calculated one from the Alexandria database"}, "ground_state": {"method": "r²SCAN+rVV10", "program": "dft", "energy_above_hull_meV_per_atom": 17, "magnetic_order": "none"}, "notes_on_the_results": {"notes": ["The zone's boundary is listed only where a wave doubles the cell. The softest mode there has 62% of its kinetic energy on Cd and 37% on Se, and moves the atoms mostly along a. Cd moves furthest.", "The spectrum has no gap wider than 6 cm⁻¹.", "The remaining notes are on the crystal's structure and ground state.", "Another structure of this formula, one built by analogy in space group I-42d, lies 13 meV per atom below the crystal."]}, "run_times": {"this_property": ["r²SCAN+rVV10 single point, 17 runs (8 atoms, 128 k-points): 23 to 34 s each on 4 vCPUs (AMD EPYC), summing to 8.3 min.", "r²SCAN+rVV10 single point, 48 runs (16 atoms): from 14 s to 24 s (both of those: 64 k-points) on 16 vCPUs (AMD EPYC), summing to 15 min.", "r²SCAN+rVV10 single point, 26 runs (32 atoms, 32 k-points): 23 to 90 s each on 16 vCPUs, summing to 20 min.", "r²SCAN DFPT permittivity and Born charges with their ground state (8 atoms, 128 k-points, further k-points of its own for the field's response): 1.7 min on 16 vCPUs (AMD EPYC).", "phonopy, phonon spectrum and thermal properties from given force constants (8 atoms): 2 s on 4 vCPUs (Intel Xeon).", "phonopy, phonon density of states from given force constants (8 atoms): 1 s on 4 vCPUs (Intel Xeon).", "phonopy, phonon dispersion from given force constants (8 atoms): 1 s on 4 vCPUs (Intel Xeon).", "Together these used 10 vCPU-hours."]}}